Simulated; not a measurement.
{"formula": "SrS", "space_group": "Fm-3m", "property": "the electronic and static permittivities, Born charges and optical vibrations at Γ", "method": {"name": "the dielectric response, starting from the crystal as relaxed in PBE+D3", "program": "our DFT code", "run_in": "PBE+D3", "as_run": ["Our DFT code calculated the response to a field and the vibrations at Γ by perturbation theory in PBE+D3, for the relaxed crystal."], "by_quantity": ["birefringence: PBE+D3, of the electrons alone, at long wavelengths; in size", "refractive index: PBE+D3, of the electrons alone, at long wavelengths"], "in_general": "Perturbation theory gives the electronic permittivity and, except in most magnets, the Born charges. Where it can't take the ground state's functional, another stands in. Harmonic vibrations give the ions' part. Against measurements, r²SCAN's electronic permittivity was typically 5% off (HSE06's 2%), at worst 31% high or 66% low, and the top frequency 3%. Across 120 crystals, r²SCAN's static permittivity was typically 4% off below 20, and 21% above. Our DFT code gives the electrons' response and force constants. A repeat uses VASP. Our own scripts take slopes where runs give only forces or Berry phases, impose symmetry and sum rules, find the modes, and apply Gonze and Lee's formulas."}, "notes": ["Our DFT code calculated the response to a field and the vibrations at Γ by perturbation theory in PBE+D3, for the relaxed crystal."], "structure": {"cell": {"a": 5.984}, "sites": [["Sr", "4a", 0, 0, 0], ["S", "4b", 0.5, 0.5, 0.5]], "relaxed_in": "PBE+D3", "starting_structure": "a measured one from the Crystallography Open Database"}, "values": {"electronic_permittivity": 4.7, "static_permittivity": 11.1, "refractive_index": 2.169, "birefringence": 0, "lowest_optical_vibration_at_Γ_in_cm⁻¹": 187, "highest_vibration_at_Γ_without_the_longitudinal_shift_in_cm⁻¹": 187, "highest_vibration_at_Γ_with_the_longitudinal_shift_in_cm⁻¹": 287}, "notes_on_the_results": {"notes": ["Electronic permittivity ε∞, with the ions held: 4.70. Well below the gap and above the vibrations, the mean gives a refractive index of 2.169.", "Born charges in e, as means over directions: Sr +2.40, S −2.40.", "Static permittivity, with the ions free and the cell held: 11.1. The ions' part comes from the vibration at 187 cm⁻¹, whose kinetic energy is 73% S and 27% Sr.", "Optical vibrations at Γ, without the longitudinal shift, in cm⁻¹: 187* (×3). Those marked * are infrared-active. With the field that a long polar wave brings, the highest frequency in any direction is 287 cm⁻¹."]}, "run_times": {"this_calculation": ["Our DFT code, PBE+D3 DFPT Γ-point phonons, permittivity and Born charges with their ground state (2 atoms, 7×7×7 k-mesh, 8×8×8 k-mesh for the field's response in a reduced basis): 8 s on 4 vCPUs (Intel Xeon)."]}}